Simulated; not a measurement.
{"title": "CHF₃ breaking its C–F bond, on bare amorphous HfO₂", "sort": "an etchant's dissociation", "process": "chemical etching, by neutral molecules or atoms in a vacuum, with no ions, light or solvent", "equation": "the surface + CHF₃(g) → CF₂ (near the surface, with no covalent bond to it) + F (on 1 Hf) + H (on 1 O)", "notation": "A star marks an atom that is bound to the rest of the solid, a dot a dangling bond, and (g) one molecule or atom in the gas.", "surface": "bare amorphous HfO₂.", "molecules": ["CHF₃, trifluoromethane"], "series": [{"series": "A molecule breaks one of its bonds on a bare surface (the surface: bare amorphous HfO₂)", "what_changes": "the etchant", "here": "CHF₃"}, {"series": "A molecule breaks one of its bonds on a bare surface (the etchant: CHF₃)", "what_changes": "the surface and its site", "here": "bare amorphous HfO₂"}], "method": {"slab": "The slab was cut from a glass that the learned potential PET-MAD-S 1.6 quenched from the melt, and that r²SCAN+rVV10 relaxed to zero stress. Its lower part is held, and carries three split water molecules. That potential placed the water, and annealed the slab, and r²SCAN+rVV10 then chose among several forms. For this record DFT relaxed all but the 49 held atoms of the slab's 93 (Hf₂₈H₆O₅₉), in a periodic cell of 11.05 by 10.82 Å at 92° (1.19 nm²) that is 27.5 Å high.", "dft": "Plane-wave PAW DFT, with a cutoff of 570 eV (around which the plane waves fade out), the Γ point alone, Gaussian smearing of 0.01 eV and a dipole correction. Each gas is one molecule in a box, at the same cutoff. Structures were converged on r²SCAN+rVV10's own forces, to 0.03 eV/Å unless a doubt says otherwise, by our optimiser, in which a learned potential only chooses the next point. Each energy is then a single point with a search for lower electronic states, magnetic ones included. The values in HSE06-D3(BJ), rev-vdW-DF2, RPBE and ωB97M-V are such single points on r²SCAN+rVV10's structures, and not those methods' own minima or saddles. RPBE has no dispersion term, so can put a state that dispersion binds, as it does a large adsorbed molecule, far too high.", "search": "Paths were searched with the potential PET-MAD (PET-MAD-S 1.6, learned from r²SCAN without spin), with D3(BJ) added. From 16 choices of reacting atoms it relaxed 144 poses with the bonds half made, tried to climb from 23 of them to saddles, and drove the bonds from 10 other starts, and found 25 paths, repeats included. 5 of the lowest paths were then tried in DFT. The record gives one that runs downhill from the gas if there is one, and otherwise the lowest, preferring those without side reactions. Each saddle has a negative curvature in DFT, and was followed down on both sides. A lower path, or another reaction altogether, may exist. Any barrier between the gas and the path's start wasn't searched for in DFT. Beside those counts, a second search from 40 new starts, with another learned potential, offered DFT two further paths. The path that is given came from it. The lowest product was sought from poses of the whole gas, and then by 642 relaxations in another learned potential, with the fragments set down at random sites or as in like cases' products. DFT relaxed 4 of the forms that those searches gave. The times that are listed leave out those searches' runs on the potentials.", "zero_point_terms": "They are harmonic, from the vibrations of 14 atoms at and around the reacting bonds, with all the others held.", "warnings": "The optimiser's points go through the program's interface for dynamics, which can warn of a trajectory's energy whenever the search jumps to an unrelated structure. A real change of electronic state at a given structure shows against its single point, and is then listed as a doubt."}, "known_errors": ["This sort of step hasn't been checked against measurements. Where 17 saddles from the same search were set against experiments, mostly for small molecules on silicon and metals, r²SCAN+rVV10's energy from the gas was off by 0.38 eV on average (70% of their mean size), and too low in 16.", "In a random 44 steps with a whole barrier, a harder search from another seed moved that by a mean 0.04 eV (3%), and lowered no highest saddle by over 0.05 eV, but in two it found only a barrier 0.3 or 0.5 eV (5 or 48%) higher. Of eight with a partial or stray path, it lowered one by 1.05 eV (75% of those barriers' mean). Of 11 with no barrier, it gave a saddle in one. ", "Energies are electronic ones, extrapolated to no smearing, with no zero-point, thermal or entropy terms and no spin–orbit coupling. They hold for this slab and coverage, and the slab's size wasn't varied for this case.", "The usual search tries only some starts, at nearby pairs of sites, so for a dissociation it can miss a much easier route, such as an attack from another side or by a farther atom."], "doubts": ["This is one patch of 1.2 nm² of one glass, whose sites differ from each other and from other patches'.", "Some of these results are doubtful; see the notes after them."], "reacting_bonds": {"mechanism_searched": "One C–F bond parts. The halves were drawn towards open atoms of the surface, but are free to end anywhere, or to part further.", "site_and_mechanism": "with F drawn to Hf and C to O", "bonds_to_break": ["F96–C94"], "pairs_that_the_search_drew_together": ["Hf84–F96", "O83–C94"]}, "outcome": "One saddle was found on the path. At its highest saddle the molecule is also losing an H, so that isn't the saddle of the named bond's plain splitting. The lowest product found with no other bond of the gas parted is CHF₂ (on 1 Hf and 1 O) + F (on 1 Hf).", "values": [{"quantity": "barrier", "definition": "The energy of the saddle less that of the path's start.", "eV": {"r²SCAN+rVV10": 0.56, "HSE06-D3(BJ)": 0.64, "rev-vdW-DF2": 0.53, "RPBE": 0.6, "ωB97M-V": 0.62}, "agreement": "The slab's 4 methods with dispersion span 0.11 eV, or 20% of r²SCAN+rVV10's value.", "zero_point_term_to_add_eV": {"r²SCAN+rVV10": -0.19}}, {"quantity": "saddle's energy from the gas", "definition": "The energy of the saddle less that of the reactants apart. It's negative where the saddle lies below the gas's level.", "eV": {"r²SCAN+rVV10": -0.31, "HSE06-D3(BJ)": -0.12, "rev-vdW-DF2": -0.17, "RPBE": 0.44, "ωB97M-V": -0.27}, "agreement": "The slab's 4 methods with dispersion agree on the sign, and span 0.19 eV, or 61% of r²SCAN+rVV10's value. RPBE, without dispersion, has the opposite sign to r²SCAN+rVV10.", "zero_point_term_to_add_eV": {"r²SCAN+rVV10": -0.17}}, {"quantity": "reverse barrier", "definition": "The energy of the saddle less that of the path's end.", "eV": {"r²SCAN+rVV10": 0.24, "HSE06-D3(BJ)": 0.35, "rev-vdW-DF2": 0.23, "RPBE": 0.33, "ωB97M-V": 0.5}, "agreement": "The slab's 4 methods with dispersion span 0.27 eV, or 112% of r²SCAN+rVV10's value.", "zero_point_term_to_add_eV": {"r²SCAN+rVV10": -0.08}}, {"quantity": "adsorption energy", "definition": "The energy of the path's start less that of the reactants apart. It's negative where the gas binds, before it reacts. Only places near the reacting sites were searched.", "eV": {"r²SCAN+rVV10": -0.88, "HSE06-D3(BJ)": -0.76, "rev-vdW-DF2": -0.7, "RPBE": -0.16, "ωB97M-V": -0.89}, "agreement": "The slab's 4 methods with dispersion agree on the sign, and span 0.19 eV, or 22% of r²SCAN+rVV10's value. RPBE, without dispersion, has the same sign as r²SCAN+rVV10.", "zero_point_term_to_add_eV": {"r²SCAN+rVV10": 0.02}}, {"quantity": "reaction energy", "definition": "The energy of the path's end less that of the reactants apart. It's negative where the step releases energy. The product is the minimum in which this path ends, and may not be the lowest.", "eV": {"r²SCAN+rVV10": -0.56, "HSE06-D3(BJ)": -0.47, "rev-vdW-DF2": -0.4, "RPBE": 0.1, "ωB97M-V": -0.77}, "agreement": "The slab's 4 methods with dispersion agree on the sign, and span 0.37 eV, or 66% of r²SCAN+rVV10's value. RPBE, without dispersion, has the opposite sign to r²SCAN+rVV10.", "zero_point_term_to_add_eV": {"r²SCAN+rVV10": -0.09}}, {"quantity": "reaction energy to the lowest product found", "definition": "The energy of the same bond's splitting, to the lowest product of a separate search over sites and conformers, which a learned potential proposed and DFT relaxed. No path to that product was calculated. This case's series take this value. In it C94 is bonded to H95, O82, F98 and F97; F96 is bonded to Hf84.", "eV": {"r²SCAN+rVV10": -3.07, "HSE06-D3(BJ)": -2.97, "rev-vdW-DF2": -2.75, "RPBE": -2.02, "ωB97M-V": -3.11}, "agreement": "The slab's 4 methods with dispersion agree on the sign, and span 0.36 eV, or 12% of r²SCAN+rVV10's value. RPBE, without dispersion, has the same sign as r²SCAN+rVV10."}], "rate_constants": {"about": "log₁₀ of rates in s⁻¹ over one saddle at one site, by harmonic transition-state theory. Each takes its method's energies, and r²SCAN+rVV10's quantum vibrations of the atoms that the zero-point terms cover, with those under 50 cm⁻¹ raised to that. The spread is that of the methods with dispersion. It isn't the whole error, since tunnelling, other paths, anharmonic motion and the other atoms' entropy are left out. None is given where a barrier is too low for the theory, or from a molecule that the method binds by under 3kT. They haven't been checked against measurements, and aren't rates of growth or etching.", "tables": [{"of": "From the gas over the saddle. It's for a free site and an ideal gas at 1 Torr, and holds while adsorbed molecules mostly desorb again. None is given where they would mostly fill the site.", "rates": [{"celsius": 250, "log10_per_second": {"r²SCAN+rVV10": null, "HSE06-D3(BJ)": 4.0, "rev-vdW-DF2": 4.6, "RPBE": -1.3, "ωB97M-V": null}}, {"celsius": 600, "log10_per_second": {"r²SCAN+rVV10": 4.6, "HSE06-D3(BJ)": 3.5, "rev-vdW-DF2": 3.8, "RPBE": 0.3, "ωB97M-V": 4.4}, "spread_in_decades": 1.1}]}, {"of": "From the path's start over the saddle. The molecule can desorb instead, so this doesn't rank gases by how readily they react.", "rates": [{"celsius": 25, "log10_per_second": {"r²SCAN+rVV10": 6.0, "HSE06-D3(BJ)": 4.7, "rev-vdW-DF2": 6.6, "RPBE": 5.4, "ωB97M-V": 5.1}, "spread_in_decades": 1.9}, {"celsius": 250, "log10_per_second": {"r²SCAN+rVV10": 8.9, "HSE06-D3(BJ)": 8.2, "rev-vdW-DF2": 9.3, "RPBE": 8.6, "ωB97M-V": 8.4}, "spread_in_decades": 1.1}, {"celsius": 600, "log10_per_second": {"r²SCAN+rVV10": 10.6, "HSE06-D3(BJ)": 10.1, "rev-vdW-DF2": 10.8, "RPBE": null, "ωB97M-V": 10.3}, "spread_in_decades": 0.7}]}, {"of": "Backwards from the path's end over the saddle.", "rates": [{"celsius": 25, "log10_per_second": {"r²SCAN+rVV10": 9.0, "HSE06-D3(BJ)": 7.1, "rev-vdW-DF2": 9.2, "RPBE": 7.5, "ωB97M-V": 4.6}, "spread_in_decades": 4.6}, {"celsius": 250, "log10_per_second": {"r²SCAN+rVV10": 10.1, "HSE06-D3(BJ)": 9.0, "rev-vdW-DF2": 10.2, "RPBE": 9.2, "ωB97M-V": 7.6}, "spread_in_decades": 2.6}, {"celsius": 600, "log10_per_second": {"r²SCAN+rVV10": 10.7, "HSE06-D3(BJ)": 10.0, "rev-vdW-DF2": 10.8, "RPBE": 10.2, "ωB97M-V": 9.2}, "spread_in_decades": 1.6}]}]}, "states": {"about": "All of these are r²SCAN+rVV10's, unless a key names another method. An atom's number is its place in the cell, and a bonded neighbour is any atom within about 1.3 times the sum of the covalent radii, which at a saddle can be a mere contact. Energies count from the surface before the step, with any arriving gas far away. An imaginary wavenumber is from DFT's curvature along a direction that the optimiser's model gave, so its size is a lower limit. Stiff vibrations are the harmonic ones above 1300 cm⁻¹, of the atoms around the reacting bonds alone. A slab's gap and edges are those of the whole thin slab at its k-points, surface states and underside included, so they aren't the material's own. Where a molecule has no bound empty level, its LUMO is a state of its box. The dipole is the whole cell's, and is positive where its positive end is on top.", "in_order": [{"state": "the surface before the step", "is": "a minimum", "bonded_neighbours_Å": {"O83": "Hf84 2.01, Hf69 2.13, Hf64 2.43", "Hf84": "O68 2.01, O83 2.01, O54 2.02, O81 2.06, O78 2.22"}, "bader_charges_e": {"O83": -1.32, "Hf84": 2.67}, "gap_eV": {"r²SCAN+rVV10": 4.29, "HSE06-D3(BJ)": 5.35}, "band_edges_from_the_vacuum_eV": {"r²SCAN+rVV10": {"highest_filled": -7.09, "lowest_empty": -2.8}, "HSE06-D3(BJ)": {"highest_filled": -7.79, "lowest_empty": -2.43}}, "dipole_e_Å": -0.37}, {"state": "the arriving gas", "is": "a molecule of CHF₃", "lengths_Å": {"F96–C94": 1.34}, "stiff_vibrations_per_cm": [1378, 1383, 3103], "bonded_neighbours_Å": {"C94": "H95 1.09, F97 1.34, F96 1.34, F98 1.34", "F96": "C94 1.34"}, "bader_charges_e": {"C94": 1.93, "F96": -0.67}, "homo_lumo_gap_eV": {"r²SCAN+rVV10": 9.86, "HSE06-D3(BJ)": 10.66}}, {"state": "the path's start", "is": "a minimum", "energy_eV": -0.88, "lengths_Å": {"F96–C94": 1.44, "Hf84–F96": 2.28, "O83–C94": 2.92}, "stiff_vibrations_per_cm": [1392, 1407, 3064], "bonded_neighbours_Å": {"O83": "Hf84 2.07, Hf69 2.10, Hf64 2.36", "Hf84": "O68 2.01, O81 2.06, O83 2.07, O54 2.07, O78 2.21, F96 2.28", "C94": "H95 1.09, F98 1.32, F97 1.32, F96 1.44", "F96": "C94 1.44, Hf84 2.28"}, "bader_charges_e": {"O83": -1.34, "Hf84": 2.71, "C94": 1.78, "F96": -0.67, "sum over the atoms from the gas": 0.0}, "gap_eV": {"r²SCAN+rVV10": 4.37, "HSE06-D3(BJ)": 5.47}, "dipole_e_Å": -0.24}, {"state": "the saddle", "is": "a saddle", "energy_eV": -0.31, "lengths_Å": {"F96–C94": 1.89, "Hf84–F96": 2.03, "O83–C94": 3.03}, "imaginary_wavenumber_per_cm": 663, "stiff_vibrations_per_cm": [1311, 1362, 1429], "bonded_neighbours_Å": {"O83": "Hf69 2.07, Hf84 2.13, Hf64 2.24", "Hf84": "O68 2.03, O81 2.06, O83 2.13, O54 2.16, O78 2.20, F96 2.03", "C94": "F97 1.29, F98 1.30, H95 1.38", "F96": "Hf84 2.03"}, "bader_charges_e": {"O83": -1.34, "Hf84": 2.75, "C94": 1.46, "F96": -0.68, "sum over the atoms from the gas": -0.05}, "gap_eV": {"r²SCAN+rVV10": 4.27, "HSE06-D3(BJ)": 5.46}, "dipole_e_Å": -0.19, "other_bonds_since_the_reactants": "O82–H95 formed, and C94–H95 parted"}, {"state": "the path's end", "is": "a minimum", "energy_eV": -0.56, "lengths_Å": {"F96–C94": 2.53, "Hf84–F96": 1.93, "O83–C94": 3.24}, "stiff_vibrations_per_cm": [3256], "bonded_neighbours_Å": {"O83": "Hf69 2.06, Hf84 2.17, Hf64 2.19", "Hf84": "F96 1.93, O68 2.05, O81 2.06, O83 2.17, O78 2.20, O54 2.22", "C94": "F97 1.29, F98 1.29", "F96": "Hf84 1.93"}, "bader_charges_e": {"O83": -1.33, "Hf84": 2.75, "C94": 1.4, "F96": -0.73, "sum over the atoms from the gas": -0.06}, "gap_eV": {"r²SCAN+rVV10": 3.62, "HSE06-D3(BJ)": 4.91}, "dipole_e_Å": -0.21, "other_bonds_since_the_reactants": "O82–H95 formed, and C94–H95 parted"}]}, "structures": {"about": "Positions in Å of the reacting groups and the atoms that hold them, with the vacuum along +z. The minima and saddles are r²SCAN+rVV10's. The slab is periodic in its plane, so two bonded atoms may be printed a cell apart.", "the path's start": "O54 0.50 6.82 13.92; Hf64 2.32 10.17 14.87; O68 3.06 8.12 14.27; Hf69 -0.81 8.57 14.80; O78 0.88 4.97 15.84; O81 3.36 5.26 15.44; O82 3.10 10.58 16.67; O83 0.99 8.52 15.90; Hf84 2.00 6.81 15.35; C94 2.44 8.18 18.41; H95 2.46 9.13 17.88; F96 2.80 7.15 17.46; F97 1.27 7.82 18.88; F98 3.36 8.07 19.35", "the saddle": "O54 0.49 6.84 13.95; Hf64 2.29 10.12 14.80; O68 3.06 8.12 14.26; Hf69 -0.79 8.56 14.80; O78 0.91 4.97 15.84; O81 3.39 5.24 15.34; O82 3.14 10.54 16.68; O83 1.00 8.61 15.84; Hf84 2.05 6.81 15.44; C94 2.60 8.70 18.42; H95 2.87 9.70 17.52; F96 2.76 7.19 17.30; F97 1.42 8.44 18.88; F98 3.47 8.31 19.29", "the path's end": "O54 0.48 6.85 13.95; Hf64 2.28 10.09 14.77; O68 3.07 8.12 14.26; Hf69 -0.77 8.56 14.80; O78 0.94 4.95 15.83; O81 3.42 5.25 15.23; O82 3.14 10.60 16.68; O83 1.02 8.64 15.82; Hf84 2.09 6.79 15.48; C94 2.13 9.00 18.85; H95 2.76 10.19 17.50; F96 2.68 7.08 17.30; F97 0.94 8.51 18.99; F98 2.87 8.41 19.74"}, "notes_on_the_results": {"doubts": ["By the path's end, C94–H95 parted too. The search didn't ask for that, and the energies include it."]}, "run_times": ["search for the step's paths with the learned potential PET-MAD and D3(BJ) (98 atoms): 3,479 s on 16 vCPUs (AMD EPYC).", "starts for a second search with the learned potential PET-MAD and D3(BJ) (98 atoms): 350 s on 8 vCPUs (AMD EPYC).", "searches for saddles and their ends with a learned potential, and not DFT (98 atoms): 230 s on one shared H100.", "single points on a second search's paths with the learned potential PET-MAD and D3(BJ) (98 atoms): 151 s on 4 vCPUs (AMD EPYC).", "r²SCAN+rVV10 relaxation, with the learned potential PET-MAD choosing the steps, 8 runs (93 to 98 atoms): 53 to 254 s each on 16 vCPUs (AMD EPYC 9755, Intel Xeon, Intel Xeon 6975P-C).", "r²SCAN+rVV10 single point, with a search for lower electronic states, 11 runs (93 to 98 atoms): 117 to 778 s each on 16 vCPUs (AMD EPYC, AMD EPYC 9755, Intel Xeon).", "r²SCAN+rVV10 relaxation of a molecule in the DFT code, with the learned potential PET-MAD choosing the steps (5 atoms): 20 s on 8 vCPUs (AMD EPYC).", "r²SCAN+rVV10 single point of a molecule in the DFT code, with a search for lower electronic states (5 atoms): 22 s on 8 vCPUs (AMD EPYC).", "r²SCAN+rVV10 search for saddles and their ends in the DFT code, with the learned potential PET-MAD choosing the steps (98 atoms): 3,143 s on 16 vCPUs (Intel Xeon).", "rev-vdW-DF2 single point, with a search for lower electronic states, 2 runs (93 to 98 atoms): 84 to 146 s each on 16 vCPUs (Intel Xeon, Intel Xeon 6975P-C).", "RPBE single point, with a search for lower electronic states, 2 runs (93 to 98 atoms): 48 to 69 s each on 16 vCPUs (AMD EPYC, Intel Xeon 6975P-C).", "HSE06-D3(BJ) single point, with a search for lower electronic states (98 atoms): 25 s on one H100.", "ωB97M-V single point, with a search for lower electronic states (98 atoms): 49 s on one H100.", "rev-vdW-DF2 single point of a molecule in the DFT code, with a search for lower electronic states (5 atoms): 11 s on 8 vCPUs (AMD EPYC).", "RPBE single point of a molecule in the DFT code, with a search for lower electronic states (5 atoms): 7 s on 8 vCPUs (AMD EPYC).", "HSE06-D3(BJ) single point of a molecule in the DFT code, with a search for lower electronic states (5 atoms): 18 s on 8 vCPUs (AMD EPYC).", "ωB97M-V single point of a molecule in the DFT code, with a search for lower electronic states (5 atoms): 46 s on 8 vCPUs (AMD EPYC).", "HSE06-D3(BJ) single point, with a search for lower electronic states (93 atoms): 1,433 s on 16 vCPUs (Intel Xeon).", "ωB97M-V single point, with a search for lower electronic states (93 atoms): 1,621 s on 16 vCPUs (AMD EPYC).", "rev-vdW-DF2 single points on 3 structures in the DFT code, with a search for lower electronic states (98 atoms): 290 s on 16 vCPUs (Intel Xeon).", "RPBE single points on 3 structures in the DFT code, with a search for lower electronic states (98 atoms): 234 s on 16 vCPUs (AMD EPYC).", "HSE06-D3(BJ) single points on 3 structures in the DFT code, with a search for lower electronic states (98 atoms): 1,825 s on 16 vCPUs (Intel Xeon).", "ωB97M-V single points on 3 structures in the DFT code, with a search for lower electronic states (98 atoms): 9,791 s on 16 vCPUs (AMD EPYC 9755).", "r²SCAN+rVV10 force constants by finite differences in the DFT code, 4 runs (93 to 98 atoms): 673 to 1,741 s each on 16 vCPUs (AMD EPYC 9755, Intel Xeon 6975P-C).", "r²SCAN+rVV10 force constants by finite differences in the DFT code (5 atoms): 59 s on 8 vCPUs (AMD EPYC)."]}